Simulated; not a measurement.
{"formula": "YNiAl2", "space_group": "Cmcm", "property": "relaxed structure and ground state", "method": {"name": "r²SCAN+D4", "program": "dft", "in_general": "The crystal is relaxed with density functional theory in a plane-wave PAW code, using r²SCAN+D4, with spin. That is r²SCAN, a meta-GGA functional, with the D4 correction for dispersion forces. DFT starts from a learned potential's guess (PET-MAD or PET-OMat) where that lies near the starting structure, and from the starting structure too where the guess goes far. A few collinear magnetic orders are tried wherever a moment survives, and the relaxation keeps the starting symmetry unless such an order lowers it. All this is at 0 K, for perfectly ordered crystals, without zero-point energy, spin–orbit coupling or a Hubbard U. D4 adds an attraction between pairs of atoms, whose strength goes by their elements, their numbers of neighbours and their estimated charges, and a term for triples. For many elements the pairs' strength can change abruptly with the number of neighbours, which put steps of up to 40 meV per atom in the energies of their measured crystals as we scaled the cells. Such steps turned up with Be, Na, Mg, K, Ca, Cr, Mn, Fe, Co, Ni, Rb, Sr, Tc, Ru, Pd, In, Sn, Cs, Ba, Eu, Re, Os, Tl and Pb, though seldom with some of them. Smaller ones, of up to about 7 meV per atom, also turned up with some of the other elements, most often Mo and W."}, "notes": ["The dispersion term of r²SCAN+D4 can change abruptly with an atom's number of neighbours. As we scaled measured crystals' cells, this put steps of up to 12 meV per atom in the energies of some with Ni. We didn't check this crystal or its elements' references for such a step. One could make its cell and energy wrong."], "values": {"volume_Å3_per_atom": 17.55, "density_g_per_cm3": 4.77, "formation_energy_eV_per_atom": -0.675, "band_gap_eV": 0.0, "magnetic_order": "none"}, "structure": {"cell": {"a": 4.022, "b": 10.248, "c": 6.814}, "sites": [["Y", "4c", 0, 0.0596, 0.25], ["Ni", "4c", 0, 0.7845, 0.25], ["Al", "8f", 0, 0.339, 0.0553]], "relaxed_in": "r²SCAN+D4", "starting_structure": "a calculated one from the Materials Project", "before_relaxation": {"space_group": "Cmcm", "cell": {"a": 4.018, "b": 10.292, "c": 6.85}, "sites": [["Y", "4c", 0, 0.0592, 0.25], ["Ni", "4c", 0, 0.7838, 0.25], ["Al", "8f", 0, 0.3381, 0.0557]]}}, "notes_on_the_results": {"notes": ["Relaxed YNiAl₂: space group Cmcm, 8 atoms in the primitive cell, 17.55 Å³ per atom, 4.77 g/cm³", "Neighbours: Y has 3 Ni (1 at 2.82 and 2 at 3.06 Å), 10 Al (4 at 3.07, 2 at 3.16 and 4 at 3.30 Å) and 2 Y at 3.62 Å. Ni has 6 Al (2 at 2.43 and 4 at 2.47 Å) and 3 Y (1 at 2.82 and 2 at 3.06 Å). Al has 3 Ni (1 at 2.43 and 2 at 2.47 Å), 3 Al (1 at 2.65 and 2 at 2.82 Å) and 5 Y (2 at 3.07, 1 at 3.16 and 2 at 3.30 Å).", "Formation energy: −0.675 eV per atom, from hcp Y (space group P6_3/mmc, ferromagnetic in r²SCAN+D4, unlike the real metal; the moments lower it by about 40 meV per atom), ferromagnetic fcc Ni (space group Fm-3m) and fcc Al (space group Fm-3m).", "Magnetism: no moments. No lower state came from starting with parallel or opposed spins.", "Band gap (r²SCAN+D4): none, so it is a metal. The density of states at the Fermi level, averaged over about 0.1 eV, is 0.38 per eV per atom."]}, "run_times": {"this_calculation": ["r²SCAN+D4 single point, 9 runs (8 atoms): from 5 s (300 k-points, light settings) to 12 s (240 k-points, spin-polarised, light settings) on 4 vCPUs (AMD EPYC), summing to 71 s.", "r²SCAN+D4 single point, 4 runs (16 atoms, spin-polarised, light settings): from 11 s to 13 s (both of those: 150 k-points) on 16 vCPUs (AMD EPYC), summing to 48 s.", "r²SCAN+D4 relaxation (8 atoms, 300 k-points, 6 steps): 10 s on 16 vCPUs (AMD EPYC).", "r²SCAN+D4 single point with band energies (8 atoms, 320 k-points, bands at 286 k-points): 7 s on 16 vCPUs (AMD EPYC).", "Together these used 22 vCPU-minutes."]}}